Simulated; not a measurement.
{"formula": "LiNb0.625Ta0.375O3", "space_group": "R3c", "property": "random alloy", "of": {"alloy": "LiNb1-xTaxO3", "x": 0.375}, "method": {"name": "r²SCAN on a special quasirandom cell of 120 atoms, at 0 K and without the entropy of mixing; the gap is HSE06's without spin–orbit coupling, self-consistent on one k-point, plus what a dense mesh adds in the end members, and with degenerate band edges averaged", "program": "The DFT code, and icet 4.0 for the arrangement", "known_error": "In our tests on 35 oxides of early transition metals to which it gave over 4 eV, HSE06's gap was always wider than the measured one, mostly an edge of absorption, by 1.0 eV on average; in 15 alloys, mostly of tetrahedral semiconductors, its bowing was 0.2 eV off on average."}, "notes": ["A point with no name holds a band edge of an end member, and in the alloy may lie on a valley's slope.", "The distances are means over each shared site's 6 nearest atoms.", "The formation energy is relative to bcc Li, bcc Nb, bcc Ta and O₂ molecules.", "Our list of phases has no other structure of this formula, so none was compared.", "Coordinates of k are in the reciprocal axes of the conventional cell."], "caution": "Some of these results are doubtful; see the notes after them.", "structure": {"cell": {"a": 5.137, "c": 13.851}, "sites": [["Li", "6a", 0, 0, 0], [{"Nb": 0.625, "Ta": 0.375}, "6a", 0, 0, 0.2175], ["O", "18b", 0.0457, 0.3437, 0.2827]], "relaxed_in": "r²SCAN", "starting_structure": "one between the relaxed LiNbO3 and LiTaO3, both begun in the structure of LiNbO3, which is a measured one from the Crystallography Open Database"}, "values": {"band_gap_eV": 5.09, "band_gap_with_spin_orbit_eV": 5.04, "gap_type": null, "valence_top_at": "near k = (0, 0, 0.43)", "conduction_bottom_at": "near k = (0, 0.12, 0.01)", "least_direct_gap_eV": 5.13, "gaps_to_the_conduction_edge_at_other_points_eV": {"Γ": 5.12, "near k = (0.23, 0.38, 1)": 5.13, "near k = (0.26, 0.27, 0.64)": 5.17, "zone-boundary point k = (0, 0.5, 1)": 5.2, "near k = (0.23, 0.13, 0.13)": 5.26}, "bowing_at_this_x_eV": 0.59, "bowing_with_spin_orbit_eV": 0.47, "end_members_gaps_in_this_structure_eV": {"LiNbO3": 5.03, "LiTaO3": 5.44}, "mixing_energy_meV_per_atom": 1.1, "interaction_parameter_eV_per_shared_site": 0.024, "formation_energy_eV_per_atom": -2.852, "density_g_per_cm3": 5.69, "volume_Å3_per_atom": 10.55, "volume_above_vegards_law_percent": 0.0, "mean_nearest_neighbour_distances_Å": {"Nb–O": 2.0, "Ta–O": 2.0}}, "ground_state": {"method": "r²SCAN", "program": "dft", "energy_above_hull_meV_per_atom": 1}, "notes_on_the_results": {"notes": ["The direct and indirect gaps are too close to tell which is the smaller.", "The gap with spin–orbit coupling is HSE06's, less the 0.05 eV that the coupling takes from r²SCAN's gap in this cell.", "The structure is the supercell's average, in LiNbO3's symmetry, and the atoms lie up to 0.04 Å from its sites. A learned potential took the relaxation's first steps, and DFT finished it."]}, "run_times": {"this_property": ["r²SCAN single point, 6 runs (10 atoms): from 4 s (432 k-points) to 12 s (96 k-points) on 4 vCPUs, summing to 54 s.", "r²SCAN relaxation, 2 runs (10 atoms, 108 k-points): 10 s (6 steps) and 14 s (8 steps) on 4 vCPUs (AMD EPYC).", "r²SCAN relaxation (120 atoms, 2×2×2 k-mesh, 6 steps): 5.3 min on 16 vCPUs (AMD EPYC).", "r²SCAN single point with band energies, 8 runs (10 atoms): from 2 s (108 k-points, bands at 4 k-points) to 14 s (108 k-points, bands at 66 k-points) on 4 vCPUs, summing to 55 s.", "r²SCAN single point with band energies (120 atoms, 1 k-point, bands at 26 k-points): 9.4 min on 16 vCPUs (Intel Xeon).", "The learned potential PET-MAD, first guess at the structure, which DFT may not use (10 atoms): 11 s on 4 vCPUs (Intel Xeon).", "The learned potential PET-MAD, relaxations of the shaken end members, with the choice of their supercell (120 atoms): 39 s on 4 vCPUs (Intel Xeon).", "HSE06 single point with band energies, 4 runs (10 atoms, bands at 7 k-points): from 15 s (12 k-points) to 62 s (4×4×4 k-mesh) on 16 vCPUs, summing to 1.9 min.", "icet and the learned potential PET-MAD, search for a special quasirandom structure, and its relaxation to start DFT from (120 atoms): 24 s on 4 vCPUs (Intel Xeon).", "r²SCAN+SOC single point with band energies, 2 runs (10 atoms, 12 k-points, bands at 7 k-points): 26 to 29 s each on 4 vCPUs (Intel Xeon).", "r²SCAN+SOC single point with band energies (120 atoms, 1 k-point, bands at 2 k-points): 6.5 min on 16 vCPUs (AMD EPYC).", "HSE06 single point with unfolded bands (120 atoms, 1 k-point, bands at 7 k-points): 16 min on 16 vCPUs (AMD EPYC).", "Together these used 11 vCPU-hours.", "Its runs, timed or not, include those on its pure end members."]}}